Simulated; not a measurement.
{"formula": "C12H10N2S2Sn", "space_group": "P-1", "property": "band gap under pressure", "method": {"name": "r²SCAN+rVV10, from cells of slightly less and more volume with the shape and atoms relaxed, at 0 K", "program": "dft", "known_error": "In our tests of r²SCAN on nine mostly stiff crystals without moments, the gap's dE/d ln V was on average 1.0 eV from the measured one and its dE/dP 7 meV per GPa, though a soft crystal's error per GPa can be many times that."}, "notes": ["Its molecules, chains or layers are only weakly bound to one another, so the modulus, and any slope per GPa, is rough.", "The slopes leave out spin–orbit coupling, which can change them.", "The remaining notes are on the crystal's structure and ground state.", "In a crystal of molecules, the gap in r²SCAN+rVV10 was typically 35 to 45% narrower than by G₀W₀ in our tests."], "caution": "Some of these results are doubtful; see the notes after them.", "values": {"gap_slope_with_pressure_meV_per_GPa": -86.3, "gap_slope_with_log_volume_eV": 0.99, "least_direct_gap_slope_with_log_volume_eV": 0.82, "hydrostatic_bulk_modulus_GPa": 11.4}, "structure": {"cell": {"a": 8.843, "b": 9.154, "c": 9.422, "alpha": 63.1, "beta": 66.73, "gamma": 70.46}, "sites": [["N", "2i", 0.147, 0.4473, 0.027], ["N", "2i", 0.3184, 0.417, 0.2151], ["H", "2i", 0.0119, 0.7893, 0.5286], ["H", "2i", 0.0529, 0.1977, 0.6954], ["H", "2i", 0.1597, 1.02, 0.3277], ["H", "2i", 0.1588, 0.9009, 0.7354], ["H", "2i", 0.2844, 0.1333, 0.05], ["H", "2i", 0.3237, 0.7198, 0.9336], ["H", "2i", 0.3796, 0.8371, 0.0965], ["H", "2i", 0.4073, 0.2473, 0.4976], ["H", "2i", 0.4468, 0.5224, 0.7037], ["H", "2i", 0.4521, 1.0036, 0.3143], ["Sn", "2i", 0.0757, 0.4513, 0.8179], ["C", "2i", 0.1276, 0.1205, 0.7809], ["C", "2i", 0.1392, 0.7805, 0.5238], ["C", "2i", 0.1633, 0.1888, 0.8673], ["C", "2i", 0.1858, 0.9525, 0.8043], ["C", "2i", 0.2173, 0.6398, 0.6318], ["C", "2i", 0.2231, 0.9111, 0.4096], ["C", "2i", 0.2556, 0.0852, 0.9797], ["C", "2i", 0.2777, 0.8505, 0.9167], ["C", "2i", 0.3112, 0.9163, 1.0058], ["C", "2i", 0.3816, 0.6303, 0.6222], ["C", "2i", 0.3864, 0.9017, 0.4018], ["C", "2i", 0.4658, 0.7606, 0.5076], ["S", "2i", 0.1434, 0.4957, 0.3321], ["S", "2i", 0.3201, 0.3933, 0.0599]], "relaxed_in": "r²SCAN+rVV10", "starting_structure": "a measured one from the Crystallography Open Database"}, "ground_state": {"method": "r²SCAN+rVV10", "program": "dft", "energy_above_hull_meV_per_atom": 313, "band_gap_eV": 2.08, "band_gap_with_spin_orbit_eV": 2.08, "magnetic_order": "none"}, "notes_on_the_results": {"notes": ["With 2% less and more volume (steps of 0.02 in ln V), and the shape and atoms relaxed, the pressure changes by +0.25 and −0.21 GPa, which is a bulk modulus of 11.4 GPa. Each 1% of volume changes a by 0.26%, b by 0.25% and c by 0.41%, and the angles too.", "The r²SCAN+rVV10 gap changes by −20 meV when squeezed and by +19 meV when stretched, so dE/d ln V is 0.99 eV and dE/dP is −86.3 meV per GPa.", "The least direct gap changes by −17 meV when squeezed and by +16 meV when stretched, so its dE/d ln V is 0.82 eV and its dE/dP is −71.4 meV per GPa.", "A slope of under 1 eV in the volume is within the method's error, so even its sign is unsure."]}, "run_times": {"this_property": ["r²SCAN+rVV10 relaxation in a fixed cell, 11 runs (54 atoms, 80 k-points): from 60 s (1 step) to 3.4 min (9 steps) on 16 vCPUs (Intel Xeon), summing to 23 min.", "r²SCAN+rVV10 single point with band energies, 3 runs (54 atoms, 3×3×3 k-mesh, bands at 64 k-points): 20 to 27 s each on 16 vCPUs (Intel Xeon), summing to 70 s.", "Together these used 6.4 vCPU-hours."]}}